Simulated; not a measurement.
{"formula": "Ni2B", "space_group": "I4/mcm", "property": "dilute substitutional solute", "of": {"solute": "Ge"}, "method": {"name": "r²SCAN supercell, relaxed in a fixed cell and corrected for its strain", "program": "dft", "known_error": "In pure non-magnetic metals, plain r²SCAN missed 22 measured heats of solution by 0.13 eV on average and up to 0.5, 32 changes of volume by 0.6 Å³ and up to 3.8, with transition metals' the worst, and 18 bindings with a vacancy by 0.07 eV and up to 0.2, and all three heats at saturation were 0.3 to 0.7 eV too high; no compound was checked."}, "notes": ["One atom of Ge took the place of one of Ni or B in a supercell of 96 atoms that repeats every 9.9 Å, and the atoms were relaxed in the fixed cell. Each of two unlike sites was calculated."], "caution": "The crystal's structure or ground state is in some doubt; see the notes after the results.", "values": {"replaces": "Ni", "heat_of_solution_from_its_element_eV": 0.85, "chemical_potential_of_the_replaced_atom_for_that_heat_from_its_element_eV": -0.31, "heat_of_solution_at_saturation_eV": 1.21, "change_of_volume_Å3_per_solute_atom": 4.3}, "structure": {"cell": {"a": 4.927, "c": 4.215}, "sites": [["Ni", "8h", 0.169, 0.669, 0], ["B", "4a", 0, 0, 0.25]], "relaxed_in": "r²SCAN", "starting_structure": "a measured one from the Crystallography Open Database"}, "ground_state": {"method": "r²SCAN", "program": "dft", "energy_above_hull_meV_per_atom": 0, "magnetic_order": "none"}, "notes_on_the_results": {"notes": ["Its heat of solution on Ni is 0.85 eV, counted from Ge (space group Fd-3m). That is for the growth of the host that favours the solute most, with a chemical potential, counted from the element at 0 K, of −0.31 eV for Ni, in equilibrium with solid Ni₄B₃ from the Materials Project. The heat would be 1.02 eV on B, in the growth that favours each. So those differences needn't be site preferences. The Ge prefers the site of Ni to that of B by 0.58 eV where the host is grown poorest in Ni, and the site of B to that of Ni by 0.04 eV where it is poorest in B. At saturation the heat on Ni is 1.21 eV, with chemical potentials, counted from the elements at 0 K, of −0.36 eV for Ge and −0.31 eV for Ni, in equilibrium with solid Ni₄B₃ from the Materials Project and solid Ni₈Ge₂B₃ from the Materials Project. The higher the heat at saturation, the less dissolves.", "With the Ge on Ni, relaxing moves the nearest atoms: 4 B by 0.20 Å outwards; 3 Ni by 0.07 Å inwards on average. The Ge ends 0.08 Å off the site, and as nearest neighbours has 11 Ni at 2.25 to 2.67 Å and 4 B at 2.33 Å. By the cell's stress and the host's bulk modulus, each atom of Ge would swell the crystal by 4.3 Å³, or 51% of a mean atom's volume. For the fixed cell's strain, 0.01 eV has been taken off its energy there. This state has no moments, and no run started with one on the solute.", "On B the Ge would change the volume by +10.8 Å³, and has 8 Ni at 2.26 Å and 2 B at 2.26 Å.", "No site between the atoms was calculated. Each cell was relaxed again after the Ge had been pushed 0.3 Å off its place, so that no symmetry could hold it. That gained no more than 0.02 eV. A lower form may still have been missed. Zero-point motion and the entropy of vibrations are left out.", "The remaining notes are on the crystal's structure and ground state.", "Learned potentials relaxed some other structures of this formula and put them higher, and DFT didn't calculate them, so one may still be lower."]}, "run_times": {"this_property": ["Choice of a supercell: 6 s on 16 vCPUs (Intel Xeon).", "r²SCAN single point, 7 runs: from 26 s (6 atoms, 3,200 k-points) to 5.0 min (96 atoms, 200 k-points) on 16 vCPUs (AMD EPYC), summing to 16 min.", "r²SCAN relaxation in a fixed cell, 6 runs (96 atoms, 3×3×3 k-mesh): from 76 s (4 steps) to 3.5 min (5 steps) on 16 vCPUs (AMD EPYC), summing to 13 min.", "Together these used 7.8 vCPU-hours.", "Its runs, timed or not, include those on the perfect crystal, but not any shared ones behind its elements' energies and its competing phases."]}}